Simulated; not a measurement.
{"formula": "HfTiNi", "space_group": "Cmcm", "property": "magnetic ground state among collinear orders", "method": {"name": "r²SCAN", "program": "dft", "known_error": "On metals of V to Ni other than oxides and halides in our tests, it told rightly whether a magnet has a net moment or is an antiferromagnet in 82 of 96, made strong magnets' net moments 14% too large on average, and gave moments to 13 of 22 that have no magnetic order. Its competing phases and elements may have used any of our builds. Put on one zero, their energies agreed within 0.13 meV per atom in nine of ten, but about one magnetic run in fifty ended in another state."}, "notes": ["The moments are spins alone, and a site's is that within a sphere whose radius is about 0.4 of its atom's shortest bond.", "The values leave out spin–orbit coupling.", "Plain r²SCAN's moments in the antiferromagnetic metals that we tested were about right where the measured ones are large, but 1 to 2 μB too high where those are about 2 μB or less. Plain r²SCAN also gives moments, small or large, to many metals that have no magnetic order."], "caution": "Some of these results are doubtful; see the notes after them.", "values": {"magnetic_order": "antiferromagnetic", "kind_of_order_is_decided_in_this_method": false, "net_moment_μB_per_formula_unit": 0.0, "site_moments_μB": {"Ti": [0.03, -0.03], "Ni": [0.14, -0.14]}, "list_of_orders": [{"order": "the ground state's order (spins opposed in all of the Ni–Ni pairs at 3.09 Å)", "energy_meV_per_magnetic_atom": -0.8}, {"order": "no moments", "energy_meV_per_magnetic_atom": 0}]}, "structure": {"cell": {"a": 4.354, "b": 10.176, "c": 4.379}, "sites": [["Hf", "4c", 0, 0.1, 0.25], ["Ti", "4c", 0, 0.4088, 0.25], ["Ni", "4c", 0, 0.752, 0.25]], "relaxed_in": "r²SCAN", "starting_structure": "a calculated one from the Alexandria database"}, "ground_state": {"method": "r²SCAN", "program": "dft", "energy_above_hull_meV_per_atom": 81}, "notes_on_the_results": {"notes": ["By their coarse meshes of k-points, the list's energies can be several meV off.", "The magnetic order is undecided, since the lowest states are too close to rank with confidence. The values are for one of them. Spins are opposed in all of the Ni–Ni pairs at 3.09 Å and in none at 4.35 Å. The spins form alternating (001) layers, 2.2 Å apart. Only some starts reach its moments, and DFT often gives such a metal moments that the real one lacks, so this one's may not be real.", "This is the lowest state found from 11 collinear starts. The list's distances and energies, per Ni, are from rougher runs with fewer k-points, on the structure relaxed from parallel spins. With the full k-points, and relaxed only where that promised a gain, this state lies 0.4 meV per Ni below the state without moments. Relaxing this order promised next to no gain, so its structure is the one to which the parallel start relaxed."]}}